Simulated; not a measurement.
{"formula": "Tl3LaPu2S6", "space_group": "C2/m", "property": "band gap", "method": {"name": "HSE06, without phonons or spin–orbit coupling", "program": "dft", "known_error": "We have no test on such magnets, and in our tests on four magnetic dioxides of actinides HSE06 missed the measured gap by 0.3 eV on average."}, "notes": ["Whether the gap is direct is judged in the zone of the magnetic cell, which is 4 times as large as the crystal's primitive cell and folds its bands.", "Spin–orbit coupling, which is left out, may narrow this gap.", "In our tests on 202 insulators with thallium, it took 0.15 eV off the gap in the median, and up to 1.0.", "HSE06 with spin–orbit coupling isn't set up here for magnets.", "The remaining notes are on the crystal's structure and ground state.", "A partly filled 5f shell has several states in r²SCAN, and a calculation can end in one that is up to 0.1 eV per atom above the lowest, with another gap and another ranking of the magnetic orders.", "r²SCAN puts the filled 5f levels of plutonium too high and the empty ones too low, so the real gap may be much wider than r²SCAN's.", "r²SCAN+rVV10 can choose the wrong magnetic order, or give one to a crystal that really has none."], "caution": "The crystal's structure or ground state is in some doubt; see the notes after the results.", "values": {"band_gap_eV": 2.65, "gap_type": "indirect", "least_direct_gap_eV": 2.7, "band_gap_with_spin_orbit_eV": null}, "structure": {"cell": {"a": 7.212, "b": 12.459, "c": 7.739, "beta": 108.01}, "sites": [["Tl", "2a", 0, 0, 0], ["Tl", "4g", 0, 0.3343, 0], ["La", "2d", 0, 0.5, 0.5], ["Pu", "4h", 0, 0.1667, 0.5], ["S", "4i", 0.2255, 0, 0.702], ["S", "8j", 0.2394, 0.3289, 0.705]], "relaxed_in": "r²SCAN+rVV10", "starting_structure": "a calculated one from the Alexandria database"}, "ground_state": {"method": "r²SCAN+rVV10", "program": "dft", "energy_above_hull_meV_per_atom": 4, "band_gap_eV": 0.93, "magnetic_order": "antiferromagnetic"}, "notes_on_the_results": {"notes": ["The remaining notes are on the crystal's structure and ground state.", "The ground state's moments on plutonium are the spins alone, without the orbital moments that spin–orbit coupling brings. The real moments on plutonium, and their order, may be quite different, or they may vanish."]}, "run_times": {"this_property": ["HSE06 single point with band energies, 2 runs (48 atoms, 9 k-points, bands at 3 k-points, spin-polarised): 4.4 to 5.3 h each on 32 vCPUs (Intel Xeon).", "PBEsol+U single point, with its SCF unconverged (48 atoms, 4 k-points, spin-polarised): 7.5 min on 4 vCPUs (Intel Xeon).", "PBEsol+U single point (48 atoms, 4 k-points, spin-polarised): 5.4 min on 16 vCPUs (AMD EPYC).", "PBEsol+U single point (48 atoms, 4 k-points, spin-polarised): 92 s on 4 vCPUs (Intel Xeon).", "PBEsol+U search for the lowest filling of the orbitals (48 atoms, 4 k-points, spin-polarised, light settings): 3.9 min on 16 vCPUs (Intel Xeon).", "Together these used 313 vCPU-hours."]}}